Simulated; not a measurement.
{"formula": "PbFe12O19", "space_group": "P6_3/mmc", "property": "relaxed structure and ground state", "method": {"name": "revPBE", "program": "dft", "in_general": "The crystal is relaxed with density functional theory in a plane-wave PAW code, using revPBE, a GGA functional, with spin. DFT starts from a learned potential's guess (PET-MAD or PET-OMat) where that lies near the starting structure, and from the starting structure too where the guess goes far. A few collinear magnetic orders are tried wherever a moment survives, and the relaxation keeps the starting symmetry unless such an order lowers it. All this is at 0 K, for perfectly ordered crystals, without zero-point energy, spin–orbit coupling, a Hubbard U or long-range dispersion forces.", "caveats": ["Spin–orbit coupling, which is left out, may narrow or close this gap. In our tests on 186 insulators with lead, pooled over methods from PBE and r²SCAN to hybrids and G₀W₀, it took 0.3 eV off the gap in the median, and up to 1.4."]}, "values": {"volume_Å3_per_atom": 11.09, "density_g_per_cm3": 5.53, "formation_energy_eV_per_atom": -1.135, "band_gap_eV": 0.13, "least_direct_gap_eV": 0.42, "magnetic_order": "ferrimagnetic", "net_spin_moment_μB_per_formula_unit": 20.0, "largest_atomic_spin_moment_μB": 3.62}, "structure": {"cell": {"a": 5.92, "c": 23.379}, "sites": [["Pb", "2c", "1/3", "2/3", 0.25], ["Fe", "2a", 0, 0, 0], ["Fe", "2b", 0, 0, 0.25], ["Fe", "4f", "1/3", "2/3", 0.526], ["Fe", "4f", "1/3", "2/3", 0.6905], ["Fe", "12k", 0.1692, 0.3384, 0.1089], ["O", "4e", 0, 0, 0.1517], ["O", "4f", "1/3", "2/3", 0.0555], ["O", "6h", 0.8176, 0.6352, 0.25], ["O", "12k", 0.1588, 0.3176, 0.552], ["O", "12k", 0.4993, 0.9986, 0.1514]], "relaxed_in": "revPBE", "starting_structure": "a calculated one from the Materials Project", "before_relaxation": {"space_group": "P6_3/mmc", "cell": {"a": 5.966, "c": 23.222}, "sites": [["Pb", "2c", "1/3", "2/3", 0.25], ["Fe", "2a", 0, 0, 0], ["Fe", "2b", 0, 0, 0.25], ["Fe", "4f", "1/3", "2/3", 0.5269], ["Fe", "4f", "1/3", "2/3", 0.6909], ["Fe", "12k", 0.1678, 0.3356, 0.1085], ["O", "4e", 0, 0, 0.1522], ["O", "4f", "1/3", "2/3", 0.0562], ["O", "6h", 0.8174, 0.6348, 0.25], ["O", "12k", 0.1518, 0.3036, 0.5505], ["O", "12k", 0.4976, 0.9952, 0.1498]]}}, "notes_on_the_results": {"notes": ["Relaxed PbFe₁₂O₁₉: space group P6_3/mmc, 64 atoms in the primitive cell, 11.09 Å³ per atom, 5.53 g/cm³", "Neighbours: Pb has 12 O (6 at 2.86 and 6 at 2.96 Å) [PbO₁₂ anticuboctahedron]. Fe1 and Fe4 have 6 O at 1.94 to 2.08 Å [FeO₆ octahedron, angles 80 to 100°]. Fe2 has 5 O (3 at 1.87 and 2 at 2.30 Å) [distorted FeO₅ trigonal bipyramid]. Fe3 has 4 O (3 at 1.89 and 1 at 1.90 Å) [FeO₄ tetrahedron]. Fe5 has 6 O at 1.96 to 2.15 Å [FeO₆ octahedron, angles 82 to 97°]. O1 has 4 Fe (3 at 2.00 and 1 at 2.30 Å). O2 and O4 have 4 Fe at 1.89 to 2.15 Å. O3 has 3 Fe (1 at 1.87 and 2 at 2.08 Å) and 2 Pb at 2.96 Å. O5 has 3 Fe (1 at 1.94 and 2 at 1.96 Å) and 1 Pb at 2.86 Å. The shortest Fe–Fe distance is 2.78 Å and Pb–Fe 3.42 Å.", "Formation energy: −1.135 eV per atom, from fcc Pb (space group Fm-3m), ferromagnetic bcc Fe (space group Im-3m) and O₂ molecules.", "Magnetism: ferrimagnetic, with a net moment of 20.00 μB per formula unit (μ₀M = 0.657 T). Spins are parallel out to 3.08 Å, and opposed in all of the Fe1–Fe3 pairs at 3.47 Å and in all of the Fe4–Fe5 pairs at 3.52 Å. The moments within atomic spheres, whose radii are about 0.4 of each atom's shortest bond and so grow with it, are Fe1 3.62, Fe2 3.33, Fe3 −3.25, Fe4 −3.23, Fe5 3.57, O1 0.41, O2 0.12, O3 0.08, O4 0.09, O5 0.19 μB.", "This is the lowest state found from 113 collinear starts. On one structure close to the final one, rougher runs with fewer k-points give the states these energies in meV per Fe, by the share of pairs that are opposed: this order (none of Fe4–Fe4 at 2.78 Å, none of Fe1–Fe5 at 3.08 Å, all of Fe1–Fe3 at 3.47 Å and all of Fe2–Fe4 at 3.69 Å), −405; all of Fe4–Fe4 at 2.78 Å, none of Fe1–Fe5 at 3.08 Å, all of Fe1–Fe3 at 3.47 Å and half of Fe2–Fe4 at 3.69 Å, −382; none of Fe4–Fe4 at 2.78 Å, none of Fe1–Fe5 at 3.08 Å, all of Fe1–Fe3 at 3.47 Å and none of Fe2–Fe4 at 3.69 Å, −357; parallel, 0. With each relaxed and with the full k-points, this state lies 322 meV per Fe below parallel spins. The list leaves out further states, from −307 up.", "Band gap (revPBE): 0.13 eV, from the top of the valence bands at Γ in the majority spin to the bottom of the conduction bands at Γ in the other. The least direct gap within one spin is 0.42 eV, at Γ. Spin–orbit coupling, which is left out, may narrow or close this gap. In our tests on 186 insulators with lead, pooled over methods from PBE and r²SCAN to hybrids and G₀W₀, it took 0.3 eV off the gap in the median, and up to 1.4."]}, "run_times": {"this_calculation": ["The learned potential PET-OMat, first guess at the structure, which DFT may not use (64 atoms): 9 s on 4 vCPUs (Intel Xeon).", "revPBE single point, 3 runs (64 atoms): from 23 s (50 k-points, light settings) to 49 s (16 k-points, spin-polarised) on 4 vCPUs (AMD EPYC), summing to 2.0 min.", "revPBE single point, 109 runs (spin-polarised): from 15 s to 12 min (both of those: 64 atoms, 50 k-points, light settings) on 16 vCPUs, summing to 2.3 h.", "revPBE relaxation, 13 runs (64 atoms, spin-polarised): from 54 s (225 k-points, 2 steps) to 13 min (98 k-points, 10 steps) on 16 vCPUs, summing to 50 min.", "revPBE single point, 5 runs (64 atoms, 50 k-points, spin-polarised, light settings): 2.5 to 5.8 min each on 16 vCPUs, summing to 19 min.", "revPBE single point with band energies, 2 runs (64 atoms, 98 k-points, spin-polarised): 35 s (bands at 3 k-points) and 95 s (bands at 46 k-points) on 16 vCPUs (AMD EPYC).", "Together these used 56 vCPU-hours."]}}